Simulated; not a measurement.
{"formula": "CrZn2Al", "space_group": "P4/mmm", "property": "optical response and colour of a metal", "method": {"name": "r²SCAN", "program": "dft", "known_error": "In our tests on 21 metals, its reflectance near 633 nm missed the measured one by 4 percentage points in the median, but by 19 to 28 in copper, TiN and AuAl₂, and in an earlier test by 38 in VN."}, "notes": ["The spectrum is that of independent particles, without local fields or spin–orbit coupling. The free electrons' damping isn't calculated, but taken as 0.1 eV. The transitions between bands are smeared by 0.1 eV, and their lifetimes, which would smooth peaks and dips, are left out.", "A reflectance is a flat surface's at normal incidence, and the colour is that of its mirror reflection in daylight. They and ε are means over polarisations. The film is free-standing and has that mean ε, and the sunlight is AM1.5G. The sphere is far smaller than the wavelength, and a value for a range is a mean over photon energy. The dip is the lowest clear local minimum from 390 to 750 nm, and its place is only rough.", "These are the figures of the magnetic order that is given, and can change much with that order. The plasma energy and colour can be far off if the moments are false.", "The lowest plasmon is taken as the first energy at which ε₁ rises through zero with an ε₂ under 2, or under 5 if that zero is sharp. The strongest peak of energy loss can lie far higher. Over 8 eV ε₁ often grazes zero, so the plasmon can be many eV wide, and another zero could have counted. Its energy hasn't been tested against measurement.", "The remaining notes are on the crystal's structure and ground state.", "r²SCAN puts the magnetic metals Cr, Fe and Co too low in energy beside many of their compounds, so one that has been made can seem unstable, most of all where that element is among its competing phases.", "r²SCAN can give a metal moments that are too large, or that the real one lacks, and can choose the wrong order."], "structure": {"cell": {"a": 3.881, "c": 3.761}, "sites": [["Cr", "1a", 0, 0, 0], ["Zn", "2e", 0, 0.5, 0.5], ["Al", "1c", 0.5, 0.5, 0]], "relaxed_in": "r²SCAN", "starting_structure": "a calculated one from the Alexandria database"}, "values": {"unscreened_plasma_energy_of_free_electrons_eV": 4.81, "least_unscreened_plasma_energy_over_polarisations_eV": 3.32, "polarisation_of_plasmon_and_onset": "across c", "lowest_plasmon_eV": 15.0, "interband_onset_eV": null, "reflectance_percent": {"450 nm": 61, "550 nm": 50, "633 nm": 54, "650 nm": 53}, "permittivity_at_633_nm": {"ε1": 4.0, "ε2": 21}, "dip_in_reflectance": {"wavelength_nm": 570, "reflectance_percent": 49}, "interband_ε2": {"0.5 eV": 42, "0.75 eV": 42, "1 eV": 30, "1.25 eV": 27, "1.5 eV": 25, "2 eV": 21, "3 eV": 16, "5 eV": 13}, "colour_CIELAB": {"L*": 77, "a*": 3, "b*": -8, "C*": 8}, "sunlight_absorbed_by_an_opaque_piece_percent": 41, "daylight_through_a_10_nm_film_percent": 20, "width_of_hyperbolic_range_eV": 0.0, "absorption_of_a_small_sphere_in_water_um2_per_um3": {"400 to 700 nm": 12, "700 to 1350 nm": 5.3}, "mean_interband_ε2_from_800_to_2500_nm": 32}, "ground_state": {"method": "r²SCAN", "program": "dft", "energy_above_hull_meV_per_atom": 41, "magnetic_order": "antiferromagnetic"}, "notes_on_the_results": {"notes": ["The free electrons' plasma energy is 4.81 eV (5.4 across c and 3.3 along c). The plasmon is given for light polarised across c, where the crystal conducts best. That polarisation's ε₁ first rises through zero at 1.79 eV, but with an ε₂ of 19 that is too damped to count as a plasmon. The lowest zero that is sharp, or has little loss, is the plasmon at 15.00 eV.", "Up to 8 eV, the mean ε₂ of the transitions between bands has a local peak of 28 at 2.6 eV. For light polarised across c, the ε₂ of the transitions between bands is already over 1 at 0.3 eV, the lowest energy that is looked at, so no onset is given. A clear window, in which it stays under 1 just above the plasmon, is looked for only where the plasmon lies under 5 eV.", "At 633 nm, by axis, ε is −2.1 + 20i across c and 16 + 23i along c. Depending on the polarisation, it reflects 56% across c and 51% along c, a contrast of 5 points.", "Between 0.5 and 5 eV, a small sphere of it in water absorbs with its most prominent peak at 4.28 eV, where its cross-section for each volume is 44 μm² per μm³ and ε is −1.5 + 7.0i for the polarisation that absorbs most. The sphere's plasmon needs ε₁ near −3.5 and a small ε₂.", "From 0.82 eV to 1.79 eV, ε₁ is negative for one polarisation and positive for another, and that is the widest of several such stretches. But to count as hyperbolic it has to be larger in size than ε₂ in both, and no such range is 0.05 eV wide. Within that stretch it comes nearest at 1.10 eV, where ε is −16 + 28i across c and 15 + 27i along c."]}, "run_times": {"this_property": ["r²SCAN single point with independent-particle optics (8 atoms, 1,728 k-points, 90 bands, k·p interpolation between the k-points, spin-polarised): 46 s on 16 vCPUs (AMD EPYC)."]}}